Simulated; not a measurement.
{"series": "Mn in place of W at the interfaces of WSi2 (C11b)", "what_changes": "the other material or the faces that meet", "about": "These values are gathered from the members' own records, and the series may have further members that aren't given here. A pair of members is compared in the methods that have both. The methods disagree on it if two put it in opposite orders, each by more than any stated margin, and it's otherwise too close to tell if one is within that margin. Signs are counted likewise. A percentage is null where the mean size is within the margin. Agreement between methods doesn't show that they're right.", "quantities": [{"quantity": "segregation energy, in eV: the guest's lowest form at the interface less its lowest in the bulk, so negative where it's bound", "methods_and_checks": ["r²SCAN relaxations, from a learned potential's search, with the other methods as single points on those structures, scaled to their own lattices. They're at 0 K, with one guest in a small periodic cell. A guest is kept to its named sort of site, in the bulk too, though it may prefer another. In our tests on 6 cases at interfaces, twice the area moved the lowest segregation energy by 0.04 eV on average (8% of the mean size, and at most 0.11 eV), and the change in the work of separation by 0.07 eV on average (8% of the mean size, and at most 0.18 eV). Harder searches on other potentials found a form over 0.05 eV lower, in the bulk or at the interface, in none of 20 random cases, and on the faces in 4 of 20. None of those tests had a compound wire or SiO2. The perfect crystal's energy, from which a segregation energy counts, is corrected to a cell of 432 sites, by a method's own change there, or else by that of r²SCAN (or RPBE, for RPBE+D4). In MoSi2 and WSi2 a defect's energy can converge slowly with the cell's size. So a weak binding's sign may differ at a lower coverage. Too few measurements could be compared to pass or fail our segregation energies at interfaces. Against the only one, a loosely measured enthalpy at Al's interface with Al₂O₃, r²SCAN bound the guest too weakly, by 57% of the measured size."], "members": [{"member": "coincidence interface of tetragonal WSi2(110) with Si-terminated 3C-SiC(111)", "r²SCAN": -1.08, "PBEsol": -1.22, "RPBE": -1.02}, {"member": "coincidence interface of tetragonal WSi2(110) with Ti-terminated TiN(111)", "r²SCAN": -0.86, "PBEsol": -0.73, "RPBE": -0.72}], "agreement": {"margin": 0.05, "PBEsol against r²SCAN": {"on_each_member's_sign": {"agree": 2, "disagree": 0}, "on_each_pair's_order": {"agree": 1, "disagree": 0}, "mean_difference": -0.005, "mean_absolute_difference_as_percent_of_the_mean_size": 13.9, "mean_absolute_difference_in_changes_between_members_as_percent_of_their_mean_size": 122.7}, "RPBE against r²SCAN": {"on_each_member's_sign": {"agree": 2, "disagree": 0}, "on_each_pair's_order": {"agree": 1, "disagree": 0}, "mean_difference": 0.1, "mean_absolute_difference_as_percent_of_the_mean_size": 10.3, "mean_absolute_difference_in_changes_between_members_as_percent_of_their_mean_size": 36.4}}}, {"quantity": "change in the ideal work of separation, in eV for each guest, when the interface is parted into two free faces, with the guest on the face of the wire", "methods_and_checks": ["r²SCAN relaxations, from a learned potential's search, with the other methods as single points on those structures, scaled to their own lattices. They're at 0 K, with one guest in a small periodic cell. A guest is kept to its named sort of site, in the bulk too, though it may prefer another. In our tests on 6 cases at interfaces, twice the area moved the lowest segregation energy by 0.04 eV on average (8% of the mean size, and at most 0.11 eV), and the change in the work of separation by 0.07 eV on average (8% of the mean size, and at most 0.18 eV). Harder searches on other potentials found a form over 0.05 eV lower, in the bulk or at the interface, in none of 20 random cases, and on the faces in 4 of 20. None of those tests had a compound wire or SiO2. This sort missed its lab check, of the sign of a guest's effect on adhesion. With the guest in the lowest form that counted on either face, r²SCAN (in some cases r²SCAN+rVV10) had the right sign in 12 of 13 cases where it lowers a measured adhesion, and in 6 of 11 where it raises one (3 of 11 before we found values on oxides' faces unsound, and stopped counting them). With the guest kept on the wire's face those were 9 of 13 and 9 of 11. Most of the measurements are loose, and a bare face can be far more reactive than a real one."], "members": [{"member": "coincidence interface of tetragonal WSi2(110) with Si-terminated 3C-SiC(111)", "r²SCAN": -0.42, "PBEsol": 0.13, "RPBE": -0.1}, {"member": "coincidence interface of tetragonal WSi2(110) with Ti-terminated TiN(111)", "r²SCAN": -0.66, "PBEsol": -0.38, "RPBE": -0.42}], "agreement": {"margin": 0.05, "PBEsol against r²SCAN": {"on_each_member's_sign": {"agree": 1, "disagree": 1}, "on_each_pair's_order": {"agree": 1, "disagree": 0}, "mean_difference": 0.415, "mean_absolute_difference_as_percent_of_the_mean_size": 76.9, "mean_absolute_difference_in_changes_between_members_as_percent_of_their_mean_size": 112.5}, "RPBE against r²SCAN": {"on_each_member's_sign": {"agree": 2, "disagree": 0}, "on_each_pair's_order": {"agree": 1, "disagree": 0}, "mean_difference": 0.28, "mean_absolute_difference_as_percent_of_the_mean_size": 51.9, "mean_absolute_difference_in_changes_between_members_as_percent_of_their_mean_size": 33.3}}}, {"quantity": "change in the ideal work of separation, in eV for each guest, when the interface is parted into two free faces, with the guest on the face of the other material", "methods_and_checks": ["r²SCAN relaxations, from a learned potential's search, with the other methods as single points on those structures, scaled to their own lattices. They're at 0 K, with one guest in a small periodic cell. A guest is kept to its named sort of site, in the bulk too, though it may prefer another. In our tests on 6 cases at interfaces, twice the area moved the lowest segregation energy by 0.04 eV on average (8% of the mean size, and at most 0.11 eV), and the change in the work of separation by 0.07 eV on average (8% of the mean size, and at most 0.18 eV). Harder searches on other potentials found a form over 0.05 eV lower, in the bulk or at the interface, in none of 20 random cases, and on the faces in 4 of 20. None of those tests had a compound wire or SiO2. This sort missed its lab check, of the sign of a guest's effect on adhesion. With the guest in the lowest form that counted on either face, r²SCAN (in some cases r²SCAN+rVV10) had the right sign in 12 of 13 cases where it lowers a measured adhesion, and in 6 of 11 where it raises one (3 of 11 before we found values on oxides' faces unsound, and stopped counting them). With the guest kept on the wire's face those were 9 of 13 and 9 of 11. Most of the measurements are loose, and a bare face can be far more reactive than a real one."], "members": [{"member": "coincidence interface of tetragonal WSi2(110) with Si-terminated 3C-SiC(111)", "r²SCAN": 1.1, "PBEsol": 2.12, "RPBE": 1.31}, {"member": "coincidence interface of tetragonal WSi2(110) with Ti-terminated TiN(111)", "r²SCAN": 1.47, "PBEsol": 2.52, "RPBE": 1.77}], "agreement": {"margin": 0.05, "PBEsol against r²SCAN": {"on_each_member's_sign": {"agree": 2, "disagree": 0}, "on_each_pair's_order": {"agree": 1, "disagree": 0}, "mean_difference": 1.04, "mean_absolute_difference_as_percent_of_the_mean_size": 80.5, "mean_absolute_difference_in_changes_between_members_as_percent_of_their_mean_size": 8.1}, "RPBE against r²SCAN": {"on_each_member's_sign": {"agree": 2, "disagree": 0}, "on_each_pair's_order": {"agree": 1, "disagree": 0}, "mean_difference": 0.255, "mean_absolute_difference_as_percent_of_the_mean_size": 19.8, "mean_absolute_difference_in_changes_between_members_as_percent_of_their_mean_size": 24.3}}}]}